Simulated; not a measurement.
{"formula": "Sr2Cu3Zn5", "space_group": "P-4m2", "property": "electric field gradients and quadrupole couplings", "method": {"name": "r²SCAN", "program": "our DFT code", "known_error": "In our tests on 74 crystals, 83 quadrupole couplings of various elements lay typically 10% from the measured ones, and within 25% four times in five, though small ones can be far off."}, "notes": ["The gradients are for atoms at rest. Vzz is the tensor's principal value of largest size. A coupling is the size of eQVzz/h, for the isotope's tabulated quadrupole moment Q (Stone, IAEA, INDC(NDS)-0833, 2021). A site's number counts its element's sites in the structure's order."], "caution": "Some of these results are doubtful; see the notes after them.", "values": {"sites": {"Sr": {"Vzz_1e21_V_per_m2": 1.2, "asymmetry": 0.05, "isotope": "87Sr", "quadrupole_coupling_size_MHz": 8.83, "highest_NQR_line_MHz": 1.47}, "Cu1": {"Vzz_1e21_V_per_m2": 2.4, "asymmetry": 0.0, "Vzz_axis": "along c", "isotope": "63Cu", "quadrupole_coupling_size_MHz": 12.8, "highest_NQR_line_MHz": 6.38}, "Cu2": {"Vzz_1e21_V_per_m2": 1.7, "asymmetry": 0.95, "Vzz_axis": "at right angles to c", "isotope": "63Cu", "quadrupole_coupling_size_MHz": 9.06, "highest_NQR_line_MHz": 5.16}, "Zn1": {"Vzz_1e21_V_per_m2": 3.03, "asymmetry": 0.0, "isotope": "67Zn", "quadrupole_coupling_size_MHz": 8.94, "highest_NQR_line_MHz": 2.68}, "Zn2": {"Vzz_1e21_V_per_m2": null}, "Zn3": {"Vzz_1e21_V_per_m2": -0.45, "asymmetry": 0.0, "isotope": "67Zn", "quadrupole_coupling_size_MHz": 1.32, "highest_NQR_line_MHz": 0.395}, "Zn4": {"Vzz_1e21_V_per_m2": -1.05, "asymmetry": 0.05, "isotope": "67Zn", "quadrupole_coupling_size_MHz": 3.09, "highest_NQR_line_MHz": 0.927}}}, "structure": {"cell": {"a": 4.308, "c": 10.249}, "sites": [["Sr", "2g", 0, 0.5, 0.2395], ["Cu", "1a", 0, 0, 0], ["Cu", "2g", 0, 0.5, 0.8823], ["Zn", "1b", 0.5, 0.5, 0], ["Zn", "1c", 0.5, 0.5, 0.5], ["Zn", "1d", 0, 0, 0.5], ["Zn", "2g", 0, 0.5, 0.6369]], "relaxed_in": "r²SCAN", "starting_structure": "a calculated one from the Alexandria database"}, "ground_state": {"method": "r²SCAN", "program": "our DFT code", "energy_above_hull_meV_per_atom": 68, "magnetic_order": "none"}, "repeats": [{"of": "a calculation of field gradients", "report": ["Where the record gives no value, any figure that this repeat has for it isn't a value either.", "Electric field gradients at Cu, by VASP in r²SCAN, for the crystal at rest. Vzz is the tensor's principal value of largest size, in 10²¹ V/m², and η its asymmetry. C_Q is the size of eQVzz/h, for ⁶³Cu, which has spin 3/2 and Q = −220 mb. Every atom is held where it was in our DFT code's calculation of the field gradients.", "Cu1: Vzz = +2.39 along c and η = 0, so ⁶³Cu has C_Q = 12.7 MHz and its NQR line at 6.37 MHz.", "Cu2: Vzz = −1.64 along c (towards a neighbouring Zn) and η = 0.97, so ⁶³Cu has C_Q = 8.71 MHz and its NQR line at 4.99 MHz. A coarser mesh of k-points changes it by 5%.", "Of these sites Cu1 counts, since its gradient is the largest.", "Vzz at other sites: Sr +1.30, Zn1 +2.67, Zn2 −0.24, Zn3 −0.47, Zn4 −0.96.", "In our tests in r²SCAN, gradients of over 10²¹ V/m² differed between the two codes by 2.5% in the median, and by 14% or more at one site in ten.", "The number of sites follows from the structure, which the repeat holds, so it isn't checked."]}], "notes_on_the_results": {"notes": ["In 10²¹ V/m², Vzz comes out as −0.2 (asymmetry 0.00) at Zn2. That isn't given as a value, since it changes much with the k-points.", "At Cu2, a coarser mesh of k-points changes the gradient by 5%.", "By Löwdin's projections, Cu1's d orbitals hold 9.81 electrons, and dxy + dx²−y² − (dxz + dyz)/2 − dz² is 0.00, with z along the axis of Vzz; Cu2's d orbitals hold 9.81 electrons, and dxy + dx²−y² − (dxz + dyz)/2 − dz² is +0.01, with z along the axis of Vzz. These counts move charge from anions to cations, so they compare only between sites with like neighbours, and to about 0.03 electron. A positive imbalance makes Vzz more positive, but uneven p orbitals, which aren't counted, often outweigh it.", "At Sr, Zn1, Zn3 and Zn4, a coarser mesh of k-points may change the gradient by up to a quarter, or by 0.04 × 10²¹ V/m² where it is small.", "Where the asymmetry is near 1, Vzz's sign and axis say little."]}, "run_times": {"this_property": ["Our DFT code, r²SCAN single point with electric field gradients (10 atoms, 2,048 k-points): 24 s on 16 vCPUs (AMD EPYC).", "Our DFT code, r²SCAN single point with electric field gradients (10 atoms, 968 k-points): 99 s on 4 vCPUs (Intel Xeon).", "Our DFT code, r²SCAN single point (10 atoms, 486 k-points): 29 s on 4 vCPUs (AMD EPYC).", "Together these used 15 vCPU-minutes."]}}